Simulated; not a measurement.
{"formula": "MnV2Se4", "space_group": "C2/m", "property": "electric field gradients and quadrupole couplings", "method": {"name": "r²SCAN", "program": "dft", "known_error": "In our tests on 74 crystals, none a known magnet or with a U, 83 quadrupole couplings lay typically 10% from the measured ones, but small ones can be far off, and in four salts with nearly degenerate d orbitals Fe's Mössbauer splittings were mostly 1.6 to 3 times too large."}, "notes": ["The gradients are for atoms at rest. Vzz is the tensor's principal value of largest size. A coupling is the size of eQVzz/h, for the isotope's tabulated quadrupole moment Q (Stone, IAEA, INDC(NDS)-0833, 2021). A site's number counts its element's sites in the structure's order.", "The remaining notes are on the crystal's structure and ground state.", "r²SCAN can choose the wrong magnetic order, or give one to a crystal that really has none."], "caution": "The crystal's structure or ground state is in some doubt; see the notes after the results.", "structure": {"cell": {"a": 13.545, "b": 3.687, "c": 6.245, "beta": 115.35}, "sites": [["Mn", "2a", 0, 0, 0], ["V", "4i", 0.2548, 0, 0.2949], ["Se", "4i", 0.1199, 0, 0.4633], ["Se", "4i", 0.3588, 0, 0.0167]], "relaxed_in": "r²SCAN", "starting_structure": "a calculated one from the Open Quantum Materials Database"}, "values": {"sites": {"Mn": {"Vzz_1e21_V_per_m2": -1.67, "asymmetry": 0.28, "isotope": "55Mn", "quadrupole_coupling_size_MHz": 13.3, "highest_NQR_line_MHz": 3.93}, "V": {"Vzz_1e21_V_per_m2": 2.97, "asymmetry": 0.15, "Vzz_axis": "towards a neighbouring Se", "isotope": "51V", "quadrupole_coupling_size_MHz": 3.73, "highest_NQR_line_MHz": 0.798}, "Se1": {"Vzz_1e21_V_per_m2": 7.73, "asymmetry": 0.49}, "Se2": {"Vzz_1e21_V_per_m2": -5.46, "asymmetry": 0.19}}}, "ground_state": {"method": "r²SCAN", "program": "dft", "energy_above_hull_meV_per_atom": 1, "magnetic_order": "antiferromagnetic"}, "notes_on_the_results": {"notes": ["By Löwdin's projections, V's d orbitals hold 3.73 electrons, and dxy + dx²−y² − (dxz + dyz)/2 − dz² is +0.23, with z along the axis of Vzz. These counts move charge from anions to cations, so they compare only between sites with like neighbours, and to about 0.03 electron. A positive imbalance makes Vzz more positive, but uneven p orbitals, which aren't counted, often outweigh it.", "The gradients are those of the magnetic state, whose order, uneven filling of the orbitals or slight distortion can give a site a gradient or an asymmetry that the structure's symmetry forbids. Where it makes a site's atoms differ, the largest is given. Vzz runs from +2.61 to +2.97 at V, from +4.78 to +7.73 at Se1 and from −5.46 to −3.48 at Se2. An NQR line leaves out the hyperfine field of that order, which would split it.", "The remaining notes are on the crystal's structure and ground state.", "In its magnetic order, a distortion shifts atoms by up to 0.02 Å, which is averaged out in the structure that is given.", "Without a U, the gap in r²SCAN of a compound with moments on an open d shell can be several times too narrow."]}, "run_times": {"this_property": ["r²SCAN single point with electric field gradients (14 atoms, 144 k-points, spin-polarised): 71 s on 16 vCPUs (AMD EPYC).", "r²SCAN single point (14 atoms, 144 k-points, spin-polarised): 85 s on 16 vCPUs (AMD EPYC).", "Together these used 42 vCPU-minutes."]}}